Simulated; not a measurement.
{"formula": "Sc3MgN", "space_group": "P2/m", "property": "magnetic moments under pressure", "method": {"name": "r²SCAN, from cells of slightly less and more volume with the shape and atoms relaxed, at 0 K", "program": "dft", "known_error": "In our tests of r²SCAN on three strongly magnetic metals, the net moment's fall with pressure was within 12% of the measured one in two of them, but three times too small in YFe₂, and in 29 crystals whose d ln m/d ln V was 1 or more, another meta-GGA found no magnetic order in half, and typically differed by a factor of two in the rest."}, "caution": "Some of these results are doubtful; see the notes after them.", "values": {"log_moment_slope_with_log_volume": null, "hydrostatic_bulk_modulus_GPa": 70.8}, "structure": {"cell": {"a": 5.552, "b": 3.236, "c": 10.604, "beta": 89.63}, "sites": [["Sc", "2m", 0.3163, 0, 0.619], ["Sc", "2m", 0.3349, 0, 0.1178], ["Sc", "2n", 0.1703, 0.5, 0.887], ["Mg", "2n", 0.1823, 0.5, 0.3704], ["N", "1a", 0, 0, 0], ["N", "1e", 0.5, 0.5, 0]], "relaxed_in": "r²SCAN", "starting_structure": "a calculated one from the Alexandria database"}, "ground_state": {"method": "r²SCAN", "program": "dft", "energy_above_hull_meV_per_atom": 60, "magnetic_order": "ferrimagnetic", "kind_of_order_is_decided_in_this_method": false}, "notes_on_the_results": {"notes": ["With 2% less and more volume (steps of 0.02 in ln V), and the shape and atoms relaxed, in the same magnetic order, the pressure changes by +1.59 and −1.24 GPa, which is a bulk modulus of 70.8 GPa. Each 1% of volume changes a by 0.25%, b by 0.26% and c by 0.49%, and the angles too.", "The integral of the spin density's size, which is 0.30 μB per atom, changes by −0.13% when squeezed and by +18.92% when stretched, but some spins turn over, so no slope is given.", "Its elastic constants didn't settle whether the structure is mechanically stable, and these results are for it with its symmetry kept.", "The remaining notes are on the crystal's structure and ground state.", "The crystal lies 60 meV per atom above another structure of this formula, one from Alexandria in space group Pm-3m.", "The magnetic order is undecided, since the lowest states are too close to rank with confidence. DFT often gives a metal weak moments that the real one lacks, so this one's may not be real."]}, "run_times": {"this_property": ["r²SCAN relaxation in a fixed cell, 7 runs (10 atoms, 440 k-points, spin-polarised): from 46 s to 3.1 min (both of those: 4 steps) on 16 vCPUs, summing to 13 min."]}}